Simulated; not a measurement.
{"formula": "V8Al", "space_group": "I4/mmm", "property": "magnetic ground state among collinear orders", "method": {"name": "r²SCAN", "program": "dft", "known_error": "On metals of V to Ni other than oxides and halides in our tests, it told rightly whether a magnet has a net moment or is an antiferromagnet in 82 of 96, made strong magnets' net moments 14% too large on average, and gave moments to 13 of 22 that have no magnetic order. Its competing phases and elements may have used any of our builds. Put on one zero, their energies agreed within 0.13 meV per atom in nine of ten, but about one magnetic run in fifty ended in another state."}, "notes": ["The moments are spins alone, and a site's is that within a sphere whose radius is about 0.4 of its atom's shortest bond.", "A label such as V1 counts that element's sites, in the structure's order.", "Plain r²SCAN's moments in the antiferromagnetic metals that we tested were about right where the measured ones are large, but 1 to 2 μB too high where those are about 2 μB or less. Plain r²SCAN also gives moments, small or large, to many metals that have no magnetic order."], "caution": "Some of these results are doubtful; see the notes after them.", "values": {"magnetic_order": "antiferromagnetic", "kind_of_order_is_decided_in_this_method": true, "net_moment_μB_per_formula_unit": 0.0, "site_moments_μB": {"V1": [0.98, -0.98], "V2": [0.43, -0.43, 0.0]}, "list_of_orders": [{"order": "the ground state's order (spins opposed in half of the V1–V1 pairs at 2.47 Å and half of the V1–V2 pairs at 2.61 Å)", "energy_meV_per_magnetic_atom": -13.6}, {"order": "parallel spins on V1 with V2 opposed (0.2 μB on only half of the V)", "energy_meV_per_magnetic_atom": -1.0}, {"order": "no moments", "energy_meV_per_magnetic_atom": 0}]}, "structure": {"cell": {"a": 9.01, "c": 3.045}, "sites": [["V", "8h", 0.3284, 0.3284, 0], ["V", "8i", 0.3364, 0, 0], ["Al", "2a", 0, 0, 0]], "relaxed_in": "r²SCAN", "starting_structure": "a calculated one from the Alexandria database"}, "ground_state": {"method": "r²SCAN", "program": "dft", "energy_above_hull_meV_per_atom": 43}, "notes_on_the_results": {"notes": ["By their coarse meshes of k-points, the list's energies can be several meV off.", "Spins are opposed in half of the V1–V1 pairs at 2.51 Å and in all at 3.04 Å.", "This is the lowest state found from 32 collinear starts. The list's distances and energies, per magnetic atom, are from rougher runs with fewer k-points, on the structure relaxed from parallel spins. With the two compared states relaxed and with the full k-points, this state lies 21 meV per magnetic atom below the state without moments. The atoms that count as magnetic here are half of the V.", "In its magnetic order, a distortion strains the crystal by up to 0.8%, which is averaged out in the structure that is given."]}}